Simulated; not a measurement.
{"formula": "Sc6TeO12", "space_group": "R-3", "property": "point defect", "of": {"defect": "interstitial H"}, "method": {"name": "HSE06 supercell at one k-point, with the atoms held where r²SCAN left them after a search in PBEsol, and corrected for its size", "program": "VASP 6.6.1, with our DFT code for the band gap and the permittivities, and pydefect 0.10.1 for the correction"}, "notes": ["Charges from +1 to −1 were calculated, in a supercell of 114 atoms whose images lie 11.1 Å apart. There, at one mean-value k-point, away from Γ, VASP relaxed twelve defect structures with PBEsol, and then, with r²SCAN, the best at each charge that the defect held. A relaxation stops, often at its first step in the second functional, once it is predicted to gain under 4 meV more in the first or 8 meV in the second, and that gain is counted. One that runs out of steps may have up to 50 meV left. The size correction (after Kumagai and Oba) uses a static permittivity of 17.1 to 18.2 by axis.", "Only its likeliest places were calculated, so a lower one may have been missed. Only the nearest neighbours are listed, so longer bonds may be left out.", "The remaining notes are on the crystal's structure and ground state.", "The gap in r²SCAN is typically 20 to 30% too narrow, by our tests."], "caution": "Some of these results are doubtful; see the notes after them.", "values": {"host_band_gap_eV": 5.4, "stable_charges": [1, -1], "transition_levels": [{"charges": "+1/-1", "above_valence_band_eV": 3.82, "below_conduction_band_eV": 1.59}]}, "structure": {"cell": {"a": 9.253, "c": 8.734}, "sites": [["Sc", "18f", 0.0342, 0.2491, 0.64], ["Te", "3a", 0, 0, 0], ["O", "18f", 0.0252, 0.2182, 0.3959], ["O", "18f", 0.0286, 0.1881, 0.8821]], "relaxed_in": "r²SCAN", "starting_structure": "a calculated one from the Materials Cloud three-dimensional crystals database, as copied in the data set Massive Atomic Diversity"}, "ground_state": {"method": "r²SCAN", "program": "our DFT code", "energy_above_hull_meV_per_atom": 0, "magnetic_order": "none"}, "notes_on_the_results": {"notes": ["VASP then ran HSE06 on five of the defect's structures and on the perfect cell, with the atoms held. Those are the states that were stable in r²SCAN or might become so, and the hybrid hasn't tested any other charge. The valence-band top is the perfect cell's highest level, moved by r²SCAN's step from its k-point to the true top, and the gap of 5.4 eV is HSE06's by our DFT code. These values leave out spin–orbit coupling, which hardly changes the ground state's gap.", "As the Fermi level rises through the gap, the defect's charge goes from +1 to −1. (+1/−1) lies 3.82 eV above the valence-band top and 1.59 eV below the conduction-band bottom. It takes more than one electron at once (negative U), and there the charge 0 lies 0.50 eV higher.", "Counting from the valence-band top, the study from r²SCAN's energies, in the same gap, has (+1/−1) at 3.83 eV.", "At a charge of +1, it has 1 O at 0.99 Å. At a charge of −1, it has 1 O at 0.98 Å.", "In r²SCAN the lowest state at a charge of −1 came from the proton's own structure, and lies 0.07 eV below the best from the other starting structures. From +1 to that state the H stays bonded to O, and one Te–O bond lengthens from 1.94 to 2.40 Å.", "HSE06 often makes so wide a gap too narrow, by a few tenths of an eV or, in the widest, by over 2 eV, so levels may lie further from one edge or both than is given, and one just inside the true gap may be missed."], "on_the_method": {"known_error": "This sort of defect wasn't checked systematically, but donors' levels deeper than 0.1 eV were 0.3 eV from measured ones on average, and anion vacancies' 0.5 eV."}}, "run_times": {"this_property": ["Our DFT code, HSE06 single point with band energies (19 atoms, 3×3×3 k-mesh, bands at 5 k-points): 76 s on 16 vCPUs (AMD EPYC).", "Our DFT code, r²SCAN single point with band energies (19 atoms, 100 k-points, bands at 4 k-points): 11 s on 4 vCPUs (AMD EPYC).", "Our DFT code, r²SCAN DFPT Γ-point phonons, permittivity and Born charges with their ground state (19 atoms, 54 k-points, further k-points of its own for the field's response): 33 s on 16 vCPUs (AMD EPYC).", "pydefect, finite-size charge corrections, 22 runs: 2 to 3 s each on 4 vCPUs, summing to 50 s.", "Its runs, timed or not, include those on the perfect crystal, and the semilocal search for the defect's structures."]}}